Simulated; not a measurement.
{"formula": "AgIrS2", "space_group": "P2_1/m", "property": "effective masses", "method": {"name": "r²SCAN without spin–orbit coupling or phonons, as the bare bands' conductivity masses, averaged over each edge's carriers at 300 K", "program": "The DFT code and BoltzTraP2 26.3.1"}, "notes": ["A carrier's mass is the harmonic mean over directions.", "The distance to the next band is the least at one k-point, among the states within 0.1 eV of the edge.", "Coordinates of k are in the reciprocal axes of the conventional cell.", "The remaining notes are on the crystal's structure and ground state.", "r²SCAN puts Cu's and Ag's filled d levels too high, so such a compound's gap is typically 0.6 to 1.1 eV too narrow, and can close."], "caution": "Some of these results are doubtful; see the notes after them.", "values": {"electron_mass_mₑ": 0.35, "electron_masses_by_direction_mₑ": {"at 2° from the normal to the ab plane": 0.32, "along b": 0.34, "at 2° from a": 0.39}, "electron_density_of_states_mass_mₑ": 1.1, "effective_density_of_conduction_states_at_300_K_per_cm3": 2.8e+19, "conduction_bottom_at": "near k = (0.31, 0.31, −0.4)", "distance_to_the_next_conduction_band_eV": 0.55, "hole_mass_mₑ": 0.78, "hole_masses_by_direction_mₑ": {"at 2° from the normal to the ab plane": 0.53, "along b": 0.98, "at 2° from a": 1.1}, "hole_density_of_states_mass_mₑ": 3.3, "effective_density_of_valence_states_at_300_K_per_cm3": 1.5e+20, "valence_top_at": "near k = (0.18, 0.19, −0.49)", "distance_to_the_next_valence_band_eV": 0.21}, "structure": {"cell": {"a": 6.188, "b": 3.571, "c": 7.393, "beta": 106.18}, "sites": [["Ag", "2e", 0.2234, 0.25, 0.0012], ["Ir", "2e", 0.7499, 0.25, 0.4969], ["S", "2e", 0.1352, 0.25, 0.6661], ["S", "2e", 0.3588, 0.25, 0.3362]], "relaxed_in": "r²SCAN", "starting_structure": "a calculated one from the Alexandria database"}, "ground_state": {"method": "r²SCAN", "program": "dft", "energy_above_hull_meV_per_atom": 0, "magnetic_order": "none"}, "notes_on_the_results": {"notes": ["The valence band comes within 0.02 eV of its top at a point near k = (0.36, 0, 0.32) too.", "The gap of these bands, 1.06 eV, is well under HSE06's with spin–orbit coupling, 1.82, so their edges may be other states than the real ones, or have other shapes."], "on_the_method": {"known_error": "These bands' gap is far from HSE06's, which our tests don't cover, and a light band's mass can then be off by a factor of two or more."}}, "run_times": {"this_property": ["r²SCAN single point with band energies, 2 runs (8 atoms, 60 k-points): 7 s (bands at 2 k-points) and 14 s (bands at 95 k-points) on 4 vCPUs (AMD EPYC).", "r²SCAN single point with band energies, 4 runs (8 atoms, 60 k-points): from 7 s (bands at 282 k-points) to 17 s (bands at 320 k-points) on 16 vCPUs (AMD EPYC), summing to 40 s.", "BoltzTraP2, band interpolation and Boltzmann transport (8 atoms, 6 bands, 590 irreducible k-points): 7 s on 4 vCPUs (AMD EPYC).", "Together these used 13 vCPU-minutes."]}}